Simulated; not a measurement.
{"formula": "Ba2GeO4", "space_group": "Pna2_1", "property": "band gap under pressure", "method": {"name": "r²SCAN, from cells of slightly less and more volume with the shape and atoms relaxed, at 0 K", "program": "dft", "known_error": "In our tests of r²SCAN on nine mostly stiff crystals without moments, the gap's dE/d ln V was on average 1.0 eV from the measured one and its dE/dP 7 meV per GPa, though a soft crystal's error per GPa can be many times that."}, "notes": ["The remaining notes are on the crystal's structure and ground state.", "The gap in r²SCAN is typically 20 to 30% too narrow, by our tests."], "structure": {"cell": {"a": 15.185, "b": 6.017, "c": 10.447}, "sites": [["Ba", "4a", 0.046, 0.2349, 0], ["Ba", "4a", 0.1251, 0.7341, 0.226], ["Ba", "4a", 0.1252, 0.2274, 0.6211], ["Ba", "4a", 0.2044, 0.7304, 0.8414], ["Ge", "4a", 0.0149, 0.2604, 0.343], ["Ge", "4a", 0.2351, 0.7396, 0.5062], ["O", "4a", 0.0149, 0.9773, 0.7562], ["O", "4a", 0.0319, 0.4995, 0.7736], ["O", "4a", 0.0356, 0.7666, 0.9957], ["O", "4a", 0.1215, 0.7827, 0.4935], ["O", "4a", 0.129, 0.2927, 0.354], ["O", "4a", 0.2134, 0.1891, 0.8563], ["O", "4a", 0.2169, 0.4891, 0.0619], ["O", "4a", 0.2375, 0.0217, 0.1106]], "relaxed_in": "r²SCAN", "starting_structure": "a calculated one from the Materials Project"}, "values": {"gap_slope_with_pressure_meV_per_GPa": 111, "gap_slope_with_log_volume_eV": -7.15, "least_direct_gap_slope_with_log_volume_eV": -7.15, "hydrostatic_bulk_modulus_GPa": 64.5}, "ground_state": {"method": "r²SCAN", "program": "dft", "energy_above_hull_meV_per_atom": 0, "band_gap_eV": 4.88, "magnetic_order": "none"}, "notes_on_the_results": {"notes": ["With 2% less and more volume (steps of 0.02 in ln V), and the shape and atoms relaxed, the pressure changes by +1.33 and −1.25 GPa, which is a bulk modulus of 64.5 GPa. Each 1% of volume changes a by 0.20%, b by 0.53% and c by 0.28%.", "The r²SCAN gap changes by +145 meV when squeezed and by −141 meV when stretched, so dE/d ln V is −7.15 eV and dE/dP is 110.7 meV per GPa.", "The gap stays direct, so the least direct gap has nearly the same slope."]}, "run_times": {"this_property": ["r²SCAN relaxation in a fixed cell, 8 runs (56 atoms, 40 k-points): from 51 s to 1.9 min (both of those: 3 steps) on 16 vCPUs, summing to 9.6 min.", "r²SCAN single point with band energies, 3 runs (56 atoms, 12 k-points, bands at 40 k-points): 46 to 72 s each on 16 vCPUs, summing to 2.8 min.", "Together these used 3.3 vCPU-hours."]}}